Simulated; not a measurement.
{"formula": "CaAg2SiF8", "space_group": "P2/m", "property": "electric field gradients and quadrupole couplings", "method": {"name": "r²SCAN", "program": "dft", "known_error": "In our tests on 74 crystals, 83 quadrupole couplings of various elements lay typically 10% from the measured ones, and within 25% four times in five, though small ones can be far off."}, "notes": ["The gradients are for atoms at rest. Vzz is the tensor's principal value of largest size. A coupling is the size of eQVzz/h, for the isotope's tabulated quadrupole moment Q (Stone, IAEA, INDC(NDS)-0833, 2021). A site's number counts its element's sites in the structure's order.", "The remaining notes are on the crystal's structure and ground state.", "r²SCAN puts Cu's and Ag's filled d levels too high, so such a compound's gap is typically 1 to 2 eV too narrow, and can close."], "caution": "Some of these results are doubtful; see the notes after them.", "structure": {"cell": {"a": 4.565, "b": 6.586, "c": 5.648, "beta": 93.02}, "sites": [["Ag", "2i", 0, 0.2735, 0], ["Ca", "1g", 0.5, 0, 0.5], ["Si", "1h", 0.5, 0.5, 0.5], ["F", "2m", 0.1132, 0, 0.2552], ["F", "2n", 0.194, 0.5, 0.3241], ["F", "4o", 0.3628, 0.3127, 0.6719]], "relaxed_in": "r²SCAN", "starting_structure": "a calculated one from the Alexandria database"}, "values": {"sites": {"Ag": {"Vzz_1e21_V_per_m2": 8.14, "asymmetry": 0.38}, "Ca": {"Vzz_1e21_V_per_m2": 5.97, "asymmetry": 0.96, "Vzz_axis": "at 89° to its shortest bond (to F)", "isotope": "43Ca", "quadrupole_coupling_size_MHz": 5.89, "highest_NQR_line_MHz": 1.14}, "Si": {"Vzz_1e21_V_per_m2": -1.61, "asymmetry": 0.47}, "F1": {"Vzz_1e21_V_per_m2": -2.27, "asymmetry": 0.52}, "F2": {"Vzz_1e21_V_per_m2": 13.3, "asymmetry": 0.12}, "F3": {"Vzz_1e21_V_per_m2": 11.6, "asymmetry": 0.38}}}, "ground_state": {"method": "r²SCAN", "program": "dft", "energy_above_hull_meV_per_atom": 81, "magnetic_order": "none"}, "notes_on_the_results": {"notes": ["Where the asymmetry is near 1, Vzz's sign and axis say little."]}, "run_times": {"this_property": ["r²SCAN single point with electric field gradients (12 atoms, 224 k-points): 11 s on 4 vCPUs (AMD EPYC)."]}}